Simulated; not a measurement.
{"title": "The residual resistivity of NiSi (MnP type) with Ru on sites of Ni, 6.2 for each 100 of all its sites, which is 12% of its Ni sites", "composition, at.%": {"Ni": 43.8, "Si": 50.0, "Ru": 6.2}, "the perfect crystal": "NiSi (MnP type), Pnma (62)", "series": ["The residual resistivity of NiSi (MnP type) with Ru on sites of Ni", "The residual resistivity of NiSi (MnP type) with defects, about 6 for each 100 of all the crystal's sites", "The residual resistivity of silicides with Ru on sites of the other element, about 6 for each 100 of all the crystal's sites"], "method": "The Kubo–Greenwood formula, summed by our own script on the levels and velocities of plane-wave PAW DFT in VASP 6.6.1, in r²SCAN, PBEsol and LDA, all on structures that PBEsol relaxed at 400 eV on 2×2×2 k-points. Each method has one self-consistent run on each cell, on 8 other inequivalent k-points, at 400 eV, with a Gaussian smearing of 0.1 eV and the PBE PAW datasets Si, Ni and Ru. These cells have no spin, since PBEsol, begun with parallel moments, had kept none over 0.15 μB by the end of its relaxation, though its iterations can lose weak ones. A periodic cell conducts perfectly by itself, so each one's conductivity, as a mean over directions, was summed with an added scattering rate η of 0.1 to 0.5 eV (a Lorentzian's half width), and fitted to 1/(ρ + aη) + cη. The result is the cells' mean ρ, and the extrapolation is our own. The atoms are at rest, so it leaves out phonons, as well as grain boundaries, surfaces, spin–orbit coupling and localisation beyond the cell.", "structures found by": "Three supercells of different shapes each had 96 Ni and 96 Si sites. In each, 12 random Ni atoms were replaced by Ru. Each cell was shaken and relaxed on the learned potential PET-MAD, and PBEsol then relaxed its atoms and its cell. The disorder is frozen in, and wasn't annealed. We didn't calculate whether the crystal would hold so much, or would hold it in this form, so a real film may instead have other defects, clusters or a second phase.", "our tests": "We compared about 680 of our results with about 3 defects for each 100 sites, in PBEsol, with the dilute limit by another method and program, which they needn't match exactly. In hosts with ample carriers, about 530 defects with no spin gave a median of 0.99 times that limit, with four fifths between 0.78 and 1.22 times, and all between 0.3 and 2.5. Another 70 weak scatterers, whose limit is under 5 µΩ·cm, gave 0.8 to 2.3 times, and 34 that were run with spin 0.2 to 1.9. In semimetals and other hosts with few carriers, 46 gave 0.1 to 3.3 times. That leaves out the cases that we call unresolved and ten whose guests lay in another place, and no larger amount was compared. The functionals share these errors, so their spread is no bound on them.", "lab check": "This method narrowly passed its lab check on crystals. r²SCAN (or PBEsol, for three with moments) was off by a factor of 1.32 on average, where our limit for passing is 1.35, against the measured residual resistivities of 21 crystals with 2 to 26% of vacancies or solutes. It gave 0.6 to 1.3 times the measured value, but 3.5 times for one nitride whose perfect crystal is unstable. It put in the right order all ten pairs that differ only in amount, and whose measured values differ by over 20%. None had interstitials or exchanged atoms, and none was of NiAl, TiN, Ru, Mo, Rh or Ir.", "doubts": ["Some of these results are doubtful; see the notes after them."], "results": {"r²SCAN": {"the residual resistivity, in µΩ·cm": 87.6, "the same from each cell alone, µΩ·cm": [97.8, 72.2, 92.8], "the same from η of 0.2 to 0.6 eV, µΩ·cm": 94.1, "the same for the perfect crystal, which should give zero, µΩ·cm": 0.9, "states at the Fermi level, per eV and atom": 0.26, "the perfect crystal's states there": 0.26}, "PBEsol": {"the residual resistivity, in µΩ·cm": 84.2, "the same from each cell alone, µΩ·cm": [93.6, 70.0, 89.0], "the same from η of 0.2 to 0.6 eV, µΩ·cm": 90.6, "the same for the perfect crystal, which should give zero, µΩ·cm": 1.0, "states at the Fermi level, per eV and atom": 0.27, "the perfect crystal's states there": 0.27}, "LDA": {"the residual resistivity, in µΩ·cm": 84.0, "the same from each cell alone, µΩ·cm": [93.4, 69.8, 88.9], "the same from η of 0.2 to 0.6 eV, µΩ·cm": 90.4, "the same for the perfect crystal, which should give zero, µΩ·cm": 0.9, "states at the Fermi level, per eV and atom": 0.27, "the perfect crystal's states there": 0.27}}, "the methods' range, as % of their mean": 4, "the resistivity over the number of defects for each 100 of all the sites, µΩ·cm": {"r²SCAN": 14, "PBEsol": 13, "LDA": 13}, "each element's rough share of the states at the Fermi level within the atoms' spheres, in r²SCAN, %": {"Ni": 69, "Si": 16, "Ru": 14}, "the relaxed cells, in PBEsol": {"density, g/cm³": 6.32, "the perfect crystal's density, g/cm³": 6.09, "swelling over the perfect crystal with as many sites, % by volume (unsure by 0.5 points or more)": 2.2, "the largest principal strain of any cell against the perfect crystal, at equal volumes, % (unsure by up to 2 points)": 5.5, "rms move of the atoms from their sites, Å": 0.08, "shortest and typical distance from an atom of the first element to the nearest of the second, Å": {"Ru–Ru": [2.85, 3.55], "Ru–Ni": [2.69, 2.73], "Ru–Si": [2.28, 2.32], "Ni–Ni": [2.6, 2.67], "Ni–Si": [2.22, 2.28], "Si–Si": [2.55, 2.62]}}, "the first cell": {"vectors, Å": [[0.004, 6.326, -11.561], [-10.572, -6.328, -5.778], [-10.572, 6.324, 5.782]], "atoms, Å": [["Si", -14.87, 0.77, -5.34], ["Si", -14.15, 2.37, -2.44], ["Si", -11.54, 2.37, -0.45], ["Si", -12.24, 0.79, -3.3], ["Si", -14.89, 0.8, 0.44], ["Si", -14.18, 8.72, -8.19], ["Si", -11.6, 8.72, -6.21], ["Si", -12.23, 7.13, -9.04], ["Si", -14.84, 3.99, -11.09], ["Si", -14.14, 5.53, -8.24], ["Si", -11.51, 5.54, -6.28], ["Si", -12.2, 3.96, -9.16], ["Si", -14.85, 3.91, -5.35], ["Si", -14.2, 5.51, -2.53], ["Si", -11.51, 5.53, -0.48], ["Si", -12.24, 3.94, -3.34], ["Si", -14.92, 3.95, 0.36], ["Si", -3.67, -0.82, -2.49], ["Si", -11.51, 11.85, -6.12], ["Si", -12.27, 3.98, 2.55], ["Si", -14.88, 7.11, -5.34], ["Si", -3.66, 2.4, -8.3], ["Si", -11.53, 8.68, -0.39], ["Si", -12.32, 7.12, -3.36], ["Si", -9.68, -2.36, -5.38], ["Si", -8.88, -0.75, -2.41], ["Si", -6.31, 5.57, -11.96], ["Si", -6.96, -2.32, -3.17], ["Si", -9.63, 0.74, -11.16], ["Si", -8.9, 2.32, -8.25], ["Si", -6.26, 2.36, -6.23], ["Si", -6.95, 0.78, -9.08], ["Si", -9.56, 0.76, -5.36], ["Si", -8.88, 2.35, -2.57], ["Si", -6.2, 2.38, -0.4], ["Si", -6.98, 0.76, -3.36], ["Si", -9.6, 0.85, 0.43], ["Si", -8.87, 8.76, -8.22], ["Si", -6.22, 8.71, -6.25], ["Si", -6.97, 7.13, -9.05], ["Si", -9.6, 3.95, -11.08], ["Si", -8.92, 5.55, -8.21], ["Si", -6.26, 5.53, -6.23], ["Si", -7.01, 3.94, -9.11], ["Si", -9.61, 3.93, -5.4], ["Si", -8.87, 5.58, -2.47], ["Si", -6.24, 5.59, -0.48], ["Si", -6.96, 3.97, -3.37], ["Si", -9.6, 3.96, 0.4], ["Si", -8.9, 5.5, 3.29], ["Si", -16.75, 5.53, -11.88], ["Si", -6.98, 3.99, 2.48], ["Si", -9.58, 7.16, -5.45], ["Si", -8.9, 8.68, -2.57], ["Si", -16.8, 2.34, -6.11], ["Si", -6.94, 7.15, -3.36], ["Si", -9.58, 7.13, 0.31], ["Si", -19.44, 2.36, -2.4], ["Si", -16.84, 2.39, -0.46], ["Si", -17.49, 0.75, -3.27], ["Si", -9.64, 10.26, -5.33], ["Si", -19.47, 5.52, -8.28], ["Si", -16.78, 5.51, -6.19], ["Si", -17.52, 3.91, -9.11], ["Si", -4.33, 0.77, -5.3], ["Si", -3.66, 2.39, -2.47], ["Si", -11.56, -3.93, -6.19], ["Si", -1.77, 0.77, -3.29], ["Si", -4.35, 0.76, 0.49], ["Si", -14.12, 2.41, -13.94], ["Si", -11.52, 2.37, -12.0], ["Si", -12.27, 0.79, -14.87], ["Si", -4.38, 3.99, -11.11], ["Si", -3.6, 5.49, -8.22], ["Si", -11.56, -0.84, -12.01], ["Si", -1.65, 3.91, -9.09], ["Si", -4.35, 3.95, -5.38], ["Si", -14.21, -0.78, -8.26], ["Si", -11.55, -0.79, -6.18], ["Si", -12.27, -2.38, -9.06], ["Si", -14.88, -2.33, -5.4], ["Si", -14.17, -0.82, -2.49], ["Si", -11.47, 5.57, -11.96], ["Si", -12.2, -2.33, -3.26], ["Si", -14.87, 0.76, -11.18], ["Si", -14.09, 2.35, -8.33], ["Si", -11.52, 2.33, -6.23], ["Si", -12.25, 0.75, -9.12], ["Si", -9.6, -5.53, -5.27], ["Si", -8.88, 2.35, -13.96], ["Si", -6.29, 2.33, -12.0], ["Si", -17.55, 7.1, -9.11], ["Si", -9.62, -2.39, -11.1], ["Si", -8.88, -0.79, -8.3], ["Si", -6.27, -0.83, -6.18], ["Si", -17.54, 3.94, -3.35], ["Ni", -15.76, 0.77, -1.78], ["Ni", -13.22, 2.35, -4.69], ["Ni", -10.6, 2.33, -4.03], ["Ni", -13.18, 0.72, -1.13], ["Ni", -15.83, 7.11, -7.57], ["Ni", -10.58, 2.46, 1.81], ["Ni", -13.18, 7.1, -6.85], ["Ni", -13.19, 5.6, -10.45], ["Ni", -10.58, 5.57, -9.76], ["Ni", -13.1, 3.92, -6.9], ["Ni", -15.84, 3.96, -1.82], ["Ni", -13.27, 5.49, -4.74], ["Ni", -13.16, 4.03, -1.16], ["Ni", -5.26, 3.95, -13.29], ["Ni", -13.3, 5.43, 1.11], ["Ni", -13.22, 10.37, -6.83], ["Ni", -5.29, 0.76, -7.56], ["Ni", -13.3, 8.76, -4.7], ["Ni", -10.64, 8.6, -4.03], ["Ni", -10.49, 3.97, -13.31], ["Ni", -7.99, -0.89, -4.65], ["Ni", -5.34, -0.82, -3.99], ["Ni", -7.91, 3.96, -12.57], ["Ni", -10.55, 0.72, -7.59], ["Ni", -7.97, 2.31, -10.46], ["Ni", -5.36, 2.38, -9.79], ["Ni", -7.88, 0.75, -6.88], ["Ni", -10.52, 0.83, -1.8], ["Ni", -7.96, 2.38, -4.74], ["Ni", -5.34, 2.36, -4.01], ["Ni", -7.88, 0.9, -1.1], ["Ni", -10.53, 7.2, -7.6], ["Ni", -7.98, 2.35, 1.14], ["Ni", -7.87, 7.13, -6.89], ["Ni", -10.54, 3.9, -7.61], ["Ni", -7.99, 5.58, -10.43], ["Ni", -5.36, 5.54, -9.72], ["Ni", -7.91, 3.94, -6.91], ["Ni", -10.54, 3.88, -1.81], ["Ni", -7.93, 5.54, -4.73], ["Ni", -5.34, 5.57, -4.02], ["Ni", -10.56, 10.25, -7.51], ["Ni", -7.91, 5.61, 1.08], ["Ni", -15.88, -0.84, -4.0], ["Ni", -7.88, 10.37, -6.86], ["Ni", -10.53, 7.19, -1.83], ["Ni", -7.94, 8.73, -4.76], ["Ni", -15.84, 2.32, -9.85], ["Ni", -7.87, 7.2, -1.15], ["Ni", -10.56, 7.1, 4.11], ["Ni", -18.49, 2.28, -4.62], ["Ni", -15.87, 2.35, -3.94], ["Ni", -10.56, 10.24, -1.8], ["Ni", -18.54, 5.44, -10.42], ["Ni", -15.86, 5.57, -9.75], ["Ni", -5.31, 0.77, -1.79], ["Ni", -2.74, 2.44, -4.65], ["Ni", -5.23, 7.07, -7.55], ["Ni", -13.2, -3.87, -4.6], ["Ni", -10.64, -3.95, -3.93], ["Ni", -13.15, 0.77, -12.65], ["Ni", -5.29, 3.95, -7.59], ["Ni", -2.68, 5.46, -10.39], ["Ni", -10.62, -0.77, -15.5], ["Ni", -2.6, 3.87, -6.88], ["Ni", -5.23, 3.97, -1.84], ["Ni", -13.25, -0.83, -10.48], ["Ni", -10.63, -0.82, -9.77], ["Ni", -13.21, -2.36, -6.88], ["Ni", -15.79, 4.02, -13.29], ["Ni", -13.23, -0.8, -4.67], ["Ni", -10.59, -0.75, -3.96], ["Ni", -13.13, 4.03, -12.61], ["Ni", -15.79, 0.89, -7.58], ["Ni", -13.21, 2.34, -10.5], ["Ni", -10.59, 2.32, -9.78], ["Ni", -13.17, 0.78, -6.89], ["Ni", -10.54, 0.78, -13.35], ["Ni", -15.9, 2.4, 1.81], ["Ni", -7.9, 0.7, -12.64], ["Ni", -10.55, -2.3, -7.54], ["Ni", -7.94, -0.74, -10.44], ["Ni", -15.88, 5.52, -3.99], ["Ni", -7.91, -2.3, -6.92], ["Ru", -13.25, 2.39, 1.1], ["Ru", -15.74, 3.86, -7.59], ["Ru", -10.6, 5.59, -4.04], ["Ru", -10.62, 5.58, 1.78], ["Ru", -13.21, 7.11, -1.11], ["Ru", -5.3, 2.43, 1.84], ["Ru", -7.87, 3.91, -1.13], ["Ru", -18.45, 0.67, -1.06], ["Ru", -18.5, 3.92, -6.87], ["Ru", -10.61, -4.03, -9.72], ["Ru", -2.65, 0.76, -1.06], ["Ru", -7.96, -3.8, -4.62]]}, "notes_on_the_results": {"doubts": ["A cell changed its shape by 6%, which a film's surroundings might not allow."]}, "run_times": ["relaxations with the learned potential PET-MAD, and not DFT, 4 runs (192 atoms): 35 to 1,463 s each on 4 vCPUs (AMD EPYC).", "PBEsol test for moments, in VASP, 4 runs (192 atoms): 892 to 2,251 s each on 32 vCPUs (AMD EPYC).", "PBEsol relaxation, in VASP, 6 runs (192 atoms): 330 to 4,043 s each on 32 vCPUs (AMD EPYC, Intel Xeon).", "r²SCAN single point with optical matrix elements, in VASP, 6 runs (192 atoms): 1,381 to 2,909 s each on 32 vCPUs (AMD EPYC, Intel Xeon).", "PBEsol single point with optical matrix elements, in VASP, 6 runs (192 atoms): 1,241 to 2,492 s each on 32 vCPUs (AMD EPYC).", "LDA single point with optical matrix elements, in VASP, 6 runs (192 atoms): 884 to 2,418 s each on 32 vCPUs (AMD EPYC, Intel Xeon)."]}